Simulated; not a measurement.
{"formula": "CaLa2YAs4", "space_group": "P2/m", "property": "plasma frequency and Fermi velocity", "method": {"name": "r²SCAN+rVV10", "program": "The DFT code and BoltzTraP2 26.3.1", "known_error": "In our tests on 28 metals, its plasma frequencies missed the measured ones by 13% in the median and were mostly too high, most of all in the magnets Fe and FeSn, at 1.7 and 2.6 times the measured."}, "notes": ["BoltzTraP2 interpolated the bands from 275 irreducible k-points. The sums over the Fermi surface are at 300 K, without spin–orbit coupling. The plasma frequency is Drude's, unscreened. All electrons are taken to have one mean free path λ, which isn't calculated. Correlations that make electrons heavier are left out."], "structure": {"cell": {"a": 7.309, "b": 4.286, "c": 7.449, "beta": 109.79}, "sites": [["Ca", "1a", 0, 0, 0], ["La", "1e", 0.5, 0.5, 0], ["La", "1g", 0.5, 0, 0.5], ["Y", "1f", 0, 0.5, 0.5], ["As", "2m", 0.2391, 0, 0.7418], ["As", "2n", 0.2426, 0.5, 0.2532]], "relaxed_in": "r²SCAN+rVV10", "starting_structure": "a calculated one from the Alexandria database"}, "values": {"plasma_frequency_eV": 2.59, "rms_fermi_velocity_1e5_m_per_s": 3.37, "resistivity_times_mean_free_path_1e-16_ohm_m2": 26.9, "lowest_plasma_frequency_eV": 2.46, "highest_plasma_frequency_eV": 2.74, "resistivity_times_mean_free_path_along_best_axis_1e-16_ohm_m2": 23.9, "resistivity_times_mean_free_path_along_worst_axis_1e-16_ohm_m2": 29.8}, "ground_state": {"method": "r²SCAN+rVV10", "program": "dft", "energy_above_hull_meV_per_atom": 87, "magnetic_order": "none"}, "notes_on_the_results": {"notes": ["The plasma frequency is 2.74 eV normal to the bc plane, 2.55 along b and 2.46 along c, with a root mean square of 2.59. On their own k-mesh, these sums have 0.62 states per eV and atom at the Fermi level.", "The resistivity times λ is 23.9 × 10⁻¹⁶ Ω m² at 4° from the normal to the bc plane, 27.7 along b and 29.8 at 4° from c, with a harmonic mean of 26.9."]}, "run_times": {"this_property": ["r²SCAN+rVV10 single point with band energies, 3 runs (8 atoms, 224 k-points): from 13 s (bands at 100 k-points) to 17 s (bands at 320 k-points) on 16 vCPUs (AMD EPYC), summing to 43 s.", "BoltzTraP2, band interpolation and Boltzmann transport, 2 runs (8 atoms, 5 bands): 2 s (100 irreducible k-points) and 3 s (275 irreducible k-points) on 4 vCPUs (AMD EPYC).", "Together these used 12 vCPU-minutes."]}}